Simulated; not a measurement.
{"formula": "Ca2Sb2S5", "space_group": "P2_1/c", "property": "point defect", "of": {"defect": "La on Ca's site", "site": ["Ca", "4e", 0.3342, 0.231, 0.1672]}, "method": {"name": "r²SCAN+rVV10 supercell at one k-point, searched from several starting structures in PBEsol, corrected for its size, and set against HSE06's band edges", "program": "VASP 6.6.1, with our DFT code for the band edges and the permittivity, and pydefect 0.10.1 for the correction"}, "notes": ["Charges from +1 to −1 were calculated, in a supercell of 72 atoms whose images lie 11.4 Å apart. There, at one mean-value k-point, away from Γ, VASP relaxed twelve defect structures with PBEsol, and then, with r²SCAN+rVV10, the best at each charge that the defect held. A relaxation stops, often at its first step in the second functional, once it is predicted to gain under 4 meV more in the first or 8 meV in the second, and that gain is counted. One that runs out of steps may have up to 50 meV left. The size correction (after Kumagai and Oba) uses a static permittivity of 12.1 to 19.0 by axis. Of two sites it is on the one that is lowest at a charge of +1, by 0.33 eV in PBEsol. Its other charges were started only there, and on another site its levels may differ.", "Only the nearest neighbours are listed, so longer bonds may be left out.", "The remaining notes are on the crystal's structure and ground state.", "The gap in r²SCAN+rVV10 is typically 20 to 30% too narrow, by our tests."], "caution": "Some of these results are doubtful; see the notes after them.", "structure": {"cell": {"a": 15.04, "b": 5.689, "c": 11.33, "beta": 111.17}, "sites": [["Ca", "4e", 0.1059, 0.2211, 0.3068], ["Ca", "4e", 0.3342, 0.231, 0.1672], ["Sb", "4e", 0.124, 0.7421, 0.5721], ["Sb", "4e", 0.3846, 0.6596, 0.9467], ["S", "4e", 0.0976, 0.7225, 0.2754], ["S", "4e", 0.1209, 0.191, 0.0633], ["S", "4e", 0.2983, 0.7309, 0.1581], ["S", "4e", 0.3044, 0.2206, 0.4033], ["S", "4e", 0.4998, 0.0111, 0.6534]], "relaxed_in": "r²SCAN+rVV10", "starting_structure": "a measured one from the Crystallography Open Database"}, "values": {"host_band_gap_eV": 2.14, "stable_charges": [1, 0], "further_charges_may_be_stable": true, "transition_levels": [{"charges": "+1/0", "above_valence_band_eV": null, "below_conduction_band_eV": null}], "formation_energy_with_fermi_level_at_valence_band_top_eV": {"+1": -0.84, "0": null, "-1": 3.23}, "formation_energy_with_fermi_level_in_mid_gap_eV": 0.23, "growth_for_these_energies": {"favours_the_defect": "most", "chemical_potentials_from_elements_at_0_K_eV": {"La": -5.55, "Ca": -4.44}, "in_equilibrium_with": ["elemental Sb", "solid CaS from the Materials Project", "solid Sb₂S₃ from the Materials Project", "solid La₂S₃ from the Materials Project"]}, "unpaired_electrons": {"+1": 0, "0": 1}}, "ground_state": {"method": "r²SCAN+rVV10", "program": "our DFT code", "energy_above_hull_meV_per_atom": 1, "magnetic_order": "none"}, "notes_on_the_results": {"notes": ["Aligned by the mean electrostatic potential, HSE06's valence-band top lies 0.21 eV below r²SCAN+rVV10's, and its conduction-band bottom 0.21 eV above r²SCAN+rVV10's, whose gap is 1.72 eV with the supercell's settings. These values leave out spin–orbit coupling, which narrows the ground state's gap by 0.05 eV. Unless it is said below, a deep level stays put while those edges move, so its depth changes by that edge's shift.", "It isn't known whether the defect can turn negative.", "At a charge of +1, it has 7 S at 2.90 to 3.00 Å, where Ca had 7 S at 2.87 to 3.00 Å. At a charge of 0 the defect has the localised electron. 33% of its orbital is on one Sb, with 26% on another Sb and 24% in all on two S, up to 5.6 Å away. The first Sb's 3 bonds to S, of 2.47 to 2.50 Å, lengthen by between 0.02 and 0.33 Å. The Sb moves 0.21 Å relative to those neighbours. Another bond of 2.47 Å, between one S and one Sb, lengthens by 0.22 Å.", "At a charge of −1 it or the atoms near it can rearrange, but the best such structure that was found misses being stable by 0.06 eV where it comes nearest: it has 7 S at 2.81 to 3.11 Å, where Ca had 7 S at 2.87 to 3.00 Å, and one Sb atom has moved 0.8 Å off its site.", "The following capture's numbers are only for information, and aren't settled, since the energy of one of its two charges isn't. At a charge of 0 the defect can capture a hole from the valence-band top, which frees 1.86 eV. The atoms then move, by 3.0 amu^½ Å in mass-weighted distance, and give 0.44 eV to phonons, so the emission peaks at 1.42 eV. Of that relaxation, 0.10 eV is the correction for the cell's size, mostly for the ions' polarisation beyond it. The motion and its forces are only those within the cell. By the forces that set off that motion, the phonons' mean energy is 20 meV, and so the Huang–Rhys factor is 22. That makes the band 0.22 eV wide at half its height in the cold, and 0.36 eV at 300 K. The two states' parabolas cross 1.1 eV up, which is the classical barrier to capture without light. Any error in HSE06's gap passes into these energies.", "Where La has a partly filled d or f shell, its levels are less sure, since r²SCAN misplaces such a shell. At a charge of −1 the extra electrons spread widely from each of the search's usual starting structures that settled in PBEsol, whose conduction band lies too low. So four distorted starting structures were relaxed again at a k-point where that band lies 0.15 eV higher. The lowest structure that kept those electrons localised was relaxed in r²SCAN+rVV10 at the usual k-point, and kept them there too.", "At a charge of 0 the electron is loosely trapped. In our tests such ones came out up to 1.1 eV deeper than in HSE06, so that charge's energy and levels aren't settled.", "These numbers aren't settled, and are only for information. With the Fermi level at the valence-band top, the formation energy came out at 1.02 eV at a charge of 0. A localised carrier's energy is from an orbital of the distorted cell without it, and moves with its band edge from r²SCAN to HSE06. Counted from the valence-band top, the runs put the level (+1/0) at 1.86 eV.", "With the Fermi level less than 0.84 eV above the valence-band top its energy is below zero, so it would form until it had pushed the Fermi level back."], "on_the_method": {"known_error": "Twenty donors' levels were 0.15 eV from measured ones on average, but the seven deeper than 0.1 eV were 0.4 off and the worst 1.4; formation energies were 0.5 eV off for Schottky and Frenkel pairs, nearly all in halides, and a like calculation of neutral oxygen vacancies was 0.8 eV off."}}, "run_times": {"this_property": ["Our DFT code, r²SCAN single point (36 atoms, 12 k-points): 28 s on 4 vCPUs (AMD EPYC).", "Our DFT code, r²SCAN single point (36 atoms, 48 k-points): 23 s on 16 vCPUs (AMD EPYC).", "Our DFT code, r²SCAN single point with band energies, 6 runs (36 atoms, 12 k-points): from 13 s (bands at 10 k-points) to 52 s (bands at 60 k-points) on 16 vCPUs (AMD EPYC), summing to 2.6 min.", "Our DFT code, HSE06 single point with band energies (36 atoms, 12 k-points, bands at 2 k-points): 3.6 min on 32 vCPUs (Intel Xeon).", "Our DFT code, r²SCAN single point with band energies (36 atoms, 30 k-points, bands at 4 k-points): 25 s on 16 vCPUs (Intel Xeon).", "Our DFT code, r²SCAN DFPT Γ-point phonons, permittivity and Born charges with their ground state (36 atoms, 18 k-points): 92 min on 16 vCPUs (Intel Xeon).", "pydefect, finite-size charge corrections, 21 runs: 2 to 4 s each on 4 vCPUs, summing to 52 s.", "Its runs, timed or not, include those on the perfect crystal, and any on an element, but not those behind its hull of competing phases."]}}